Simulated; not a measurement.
{"formula": "Zn2MnS3", "space_group": "Cc", "property": "relaxed structure and formation energy", "method": {"name": "r²SCAN", "program": "dft", "known_error": "On compounds other than oxides and halides in our tests, it missed measured formation enthalpies by 0.06 eV per atom and volumes by 1.6% on average. Its competing phases and elements may have used one too. Put on one zero, their energies agreed within 0.13 meV per atom in nine of ten, but about one magnetic run in fifty ended in another state."}, "notes": ["A learned potential took the relaxation's first steps, and DFT finished it. No distortion of lower symmetry was looked for, except any that an order of spins or orbitals brings, so the crystal may be unstable against one.", "The hull is built from a list of measured and predicted phases of these elements, in the same method. Most of those were relaxed by a learned potential and then loosely by DFT, which in a few left the potential's cell as it was.", "In our tests the cohesive energies of 22 transition metals missed by 0.4 eV per atom on average, and a compound carries its elements' errors in proportion.", "A label such as Zn1 counts that element's sites, in the structure's order.", "The formation energy is relative to hcp Zn, antiferromagnetic δ-Mn (lower in r²SCAN than its usual form) and orthorhombic S₈.", "Our list of phases has no other structure of this formula, so none was compared.", "Its gap is called direct or indirect in the zone of the magnetic cell, which is twice as large as the crystal's primitive cell and folds its bands.", "r²SCAN can choose the wrong magnetic order, or give one to a crystal that really has none."], "caution": "Some of these results are doubtful; see the notes after them.", "structure": {"cell": {"a": 6.68, "b": 11.579, "c": 6.645, "beta": 109.29}, "sites": [["Zn", "4a", 0.0001, 0.0836, -0.0002], ["Zn", "4a", 0, 0.2475, 0.5], ["Mn", "4a", 0.501, 0.083, 0.4997], ["S", "4a", 0.1185, 0.0822, 0.3723], ["S", "4a", 0.1286, 0.2463, 0.8732], ["S", "4a", 0.1298, 0.412, 0.3804]], "relaxed_in": "r²SCAN", "before_relaxation": {"source": "a calculated one from the Alexandria database", "space_group": "Cc", "cell": {"a": 6.721, "b": 11.67, "c": 6.719, "beta": 109.36}, "sites": [["Zn", "4a", 0, 0.0832, 0], ["Zn", "4a", 0.0009, 0.2486, 0.5003], ["Mn", "4a", 0.4997, 0.0848, 0.4987], ["S", "4a", 0.1204, 0.0828, 0.3729], ["S", "4a", 0.1278, 0.2466, 0.8735], ["S", "4a", 0.1284, 0.4137, 0.3796]]}}, "values": {"formation_energy_eV_per_atom": -1.015, "energy_above_hull_meV_per_atom": 13, "cohesive_energy_eV_per_atom": 3.52, "band_gap_eV": 2.7, "gap_is_direct": true, "least_direct_gap_eV": 2.7, "density_g_per_cm3": 3.86, "volume_Å3_per_atom": 20.21, "magnetic_order": "antiferromagnetic", "kind_of_order_is_decided_in_this_method": true, "net_moment_μB_per_formula_unit": 0.0, "dimensions_of_bonding": 3, "is_polar": true, "nearest_neighbours_Å": {"Zn–S": 2.34, "Mn–S": 2.39}, "neighbours": {"Zn1": "4 S at 2.34 Å [ZnS₄ tetrahedron]", "Zn2": "4 S at 2.34 Å [ZnS₄ tetrahedron]", "Mn": "4 S (1 at 2.39, 1 at 2.40 and 2 at 2.41 Å) [MnS₄ tetrahedron]", "S1": "3 Zn at 2.34 Å and 1 Mn at 2.41 Å", "S2": "3 Zn at 2.34 Å and 1 Mn at 2.41 Å", "S3": "2 Zn at 2.34 Å and 2 Mn at 2.39 and 2.40 Å"}, "shortest_distances_of_other_pairs_Å": {"Zn–Zn": 3.82, "Zn–Mn": 3.84, "Mn–Mn": 3.84}, "lowest_mixture_of_other_formulas": [{"formula": "ZnS", "space_group": "F-43m", "share_of_atoms": 0.667, "formation_energy_eV_per_atom": -0.982, "structure_is_from": "the Materials Project"}, {"formula": "MnS", "space_group": "F-43m", "share_of_atoms": 0.333, "formation_energy_eV_per_atom": -1.12, "structure_is_from": "the Materials Project"}], "energy_above_that_mixture_meV_per_atom": 13}, "notes_on_the_results": {"notes": ["Through its 4 S, each Zn shares corners with 7 Zn (Zn–S–Zn 110 to 112°) and 5 Mn. Through its 4 S, Mn shares corners with 10 Zn and 2 Mn (Mn–S–Mn 107°).", "The MnS in the mixture lies 45 meV per atom below its usual form, which is in space group Fm-3m (COD 9008675).", "Without a U, the gap in r²SCAN of a compound with moments on an open d shell can be several times too narrow."]}, "run_times": {"relaxation_and_ground_state": ["The learned potential PET-OMat, first guess at the structure, which DFT may not use (12 atoms): 8 s on 4 vCPUs (Intel Xeon).", "r²SCAN single point, 7 runs (spin-polarised): from 17 s (12 atoms, 40 k-points, light settings) to 28 s (24 atoms, 18 k-points, light settings) on 4 vCPUs (AMD EPYC), summing to 2.5 min.", "r²SCAN single point, 8 runs (spin-polarised): from 10 s (24 atoms, 18 k-points, light settings) to 48 s (24 atoms, 96 k-points) on 16 vCPUs (AMD EPYC), summing to 2.5 min.", "r²SCAN relaxation, 2 runs (spin-polarised, 5 steps): 22 s (12 atoms, 36 k-points) and 23 s (24 atoms, 24 k-points) on 16 vCPUs (AMD EPYC).", "r²SCAN single point with band energies, 2 runs (24 atoms, 96 k-points, spin-polarised): 95 s (bands at 30 k-points) and 1.9 min (bands at 103 k-points) on 16 vCPUs (AMD EPYC).", "Together these used 2.0 vCPU-hours."]}}